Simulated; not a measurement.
{"title": "On amorphous AlOF, Ga(NMe₂)₃ hands one NMe₂ to one Al atom, and leaves with one of the surface's halogen atoms", "sort": "barrier of a ligand exchange", "process": "A model of a step in thermal atomic layer etching. Materials and reagents are varied systematically, so this pair needn't be a known or workable etch.", "equation": "F* + Ga(NMe₂)₃ → NMe₂* + GaF(NMe₂)₂", "notation": "A star marks what is bound to the surface. Each gas is the one written molecule, though some would condense or form dimers, as those of Al and Ga do strongly. NMe₂ is dimethylamide.", "surface": "amorphous AlOF. The reacting atom is one of the top Al atoms, chosen for its bonds to F. It starts with 4 F and 2 O as neighbours, of which 1 F is terminal. Only paths that hand the ligand to that atom were searched. A deeper search found a form 0.21 eV lower in r²SCAN+rVV10, from which no path was sought.", "series": [{"series": "On fluorides and fluorinated surfaces, Ga(NMe₂)₃ hands one NMe₂ to a metal atom, and leaves with one of the surface's halogen atoms", "what_changes": "the surface", "here": "amorphous AlOF"}, {"series": "On amorphous AlOF, GaL₃ hands one L to one Al atom, and leaves with one of the surface's halogen atoms", "what_changes": "the ligand L", "here": "NMe₂"}], "method": {"slab": "The slab is the lowest of 16 melts that were quenched within about 25 ps by the learned potential PET-MAD with D3(BJ). Both its sides were relaxed in r²SCAN+rVV10 before its lowest atoms were held. For this record DFT relaxed all but the 50 held atoms of the slab's 108 (Al₃₆O₃₆F₃₆), in a periodic cell of 11.80 by 11.80 Å at 90° (1.39 nm²) that is 27.5 Å high.", "dft": "Plane-wave PAW DFT, with a cutoff of 570 eV (around which the plane waves fade out), the Γ point alone, Gaussian smearing of 0.02 eV and a dipole correction. Each gas is one molecule in a box, at the same cutoff. Structures were converged on r²SCAN+rVV10's own forces, to 0.03 eV/Å unless a doubt says otherwise, by our optimiser, in which a learned potential only chooses the next point. Each energy is then a single point with a search for lower electronic states, magnetic ones included. The values in HSE06-D3(BJ), rev-vdW-DF2, RPBE and ωB97M-V are such single points on r²SCAN+rVV10's structures, and not those methods' own minima or saddles. RPBE has no dispersion term, so can put a state that dispersion binds, as it does a large adsorbed molecule, far too high.", "search": "Paths were searched with the potential PET-MAD (PET-MAD-S 1.6, learned from r²SCAN without spin), with D3(BJ) added. From 45 choices of reacting atoms it relaxed 224 poses with the bonds half made, tried to climb from 41 of them to saddles, and drove the bonds from 20 other starts, and found 22 paths, repeats included. The choices were of these sorts: Ga goes to a terminal F of the same Al atom; Ga goes to a bridging F of the same Al atom; Ga goes to a terminal F that isn't bonded to that Al atom; Ga goes to a bridging F that isn't bonded to that Al atom. 3 of the lowest paths were then tried in DFT. The record gives one that runs downhill from the gas if there is one, and otherwise the lowest, preferring those without side reactions. Each saddle has a negative curvature in DFT, and was followed down on both sides. A lower path, or another reaction altogether, may exist. Any barrier between the gas and the path's start wasn't searched for in DFT. Where a path's products lie above its saddle, it was ranked mostly by their energy in the potential. The potential also searched for deeper bound states, from about 30 starts in which the ligand had already passed. In r²SCAN+rVV10, none had a rise to the products over 0.1 eV above the path's largest.", "zero_point_terms": "They are harmonic, from the vibrations of 20 atoms at and around the reacting bonds, with all the others held. None is given for a value whose free molecule isn't wholly among those atoms.", "warnings": "The optimiser's points go through the program's interface for dynamics, which can warn of a trajectory's energy whenever the search jumps to an unrelated structure. A real change of electronic state at a given structure shows against its single point, and is then listed as a doubt."}, "known_errors": ["This sort missed our check against the temperatures at which chlorosilanes begin to exchange Cl for F on fluoride powders, which tests only an order. Over 14 cases, the path's highest point over the free reagent in r²SCAN+rVV10 put 16 of 22 like pairs (73%) in the measured order, where the mark was 75% and chance gives 50%. No other reagent or sort of surface was tested. Si(CH₃)₄, which doesn't react, lay above SiCl₄ on 5 of the 5 fluorides that have both values, where the mark was 5 of 6. No single step's measured barrier was found.", "A search with twice the effort and another seed led DFT to a highest saddle or a product over 0.1 eV lower in 8 of 28 repeated cases (by up to 1.19 eV), and to another sort of outcome in 3. On bare oxides alone, it found a lower one in 4 of 7. A finer k-mesh changed 14 cases' energies by 0.003 eV on average (0.4% of their mean size), and by at most 0.01.", "Molecules and crystals passed our check of the changes between like cases, against measured or tabulated enthalpies, which include the vibrations that these energies lack. r²SCAN+rVV10's mean errors, with their shares of the enthalpies' mean size, were 0.17 eV (5%) for 19 sublimations of halides, 0.10 eV (9%) for 13 gaseous dimers and adducts, 0.31 eV (33%) for 9 gas reactions that each exchange two to four F for Cl (half of it from InF₃ alone) and 0.33 eV (35%) for 4 reactions that form gaseous acetylacetonates. In the first two groups its values mostly lie above the enthalpies. On r²SCAN+rVV10's structures the four shares were 4, 8, 50 and 52% in HSE06-D3(BJ); 11, 10, 39 and 46% in rev-vdW-DF2; 43, 42, 41 and 53% in RPBE; 4, 5, 35 and 24% in ωB97M-V.", "Energies are electronic ones, extrapolated to no smearing, with no zero-point, thermal or entropy terms and no spin–orbit coupling. They hold for this slab and coverage, and the slab's size wasn't varied for this case."], "doubts": ["An amorphous surface has many unlike sites, and this is one site of one small model.", "Some of these results are doubtful; see the notes after them."], "reacting_bonds": {"site_and_mechanism": "Ga goes to a bridging F of the same Al atom", "bonds_to_form": ["N110–Al1", "Ga109–F57"], "bonds_to_break": ["Ga109–N110"], "bonds_free_to_break_or_stay": ["F57–Al1"]}, "outcome": "Two saddles were found on the path. The step's largest rise is from the adsorbed complex to the products apart.", "values": [{"quantity": "barrier", "definition": "The energy of saddle 2 less that of the adsorbed complex. It's the path's largest rise from a minimum to a later saddle. The path itself starts 2.58 eV above the latter, and no barrier between those two was calculated.", "eV": {"r²SCAN+rVV10": 3.41, "HSE06-D3(BJ)": 3.35, "rev-vdW-DF2": 3.25, "RPBE": 3.09, "ωB97M-V": 3.4}, "agreement": "The slab's 4 methods with dispersion span 0.16 eV, or 5% of r²SCAN+rVV10's value.", "zero_point_term_to_add_eV": {"r²SCAN+rVV10": 0.01}}, {"quantity": "saddle's energy from the gas", "definition": "The energy of saddle 2 less that of the reactants apart. It's negative where the saddle lies below the gas's level.", "eV": {"r²SCAN+rVV10": -0.06, "HSE06-D3(BJ)": 0.0, "rev-vdW-DF2": 0.18, "RPBE": 1.9, "ωB97M-V": -0.13}, "agreement": "The slab's 4 methods with dispersion disagree on the sign, and span 0.31 eV. RPBE, without dispersion, has the opposite sign to r²SCAN+rVV10."}, {"quantity": "reverse barrier", "definition": "The energy of saddle 2 less that of the path's end. It's the largest such rise on the way back from the path's end.", "eV": {"r²SCAN+rVV10": 2.04, "HSE06-D3(BJ)": 2.11, "rev-vdW-DF2": 1.94, "RPBE": 2.14, "ωB97M-V": 2.02}, "agreement": "The slab's 4 methods with dispersion span 0.17 eV, or 8% of r²SCAN+rVV10's value.", "zero_point_term_to_add_eV": {"r²SCAN+rVV10": -0.03}}, {"quantity": "largest rise", "definition": "Each method's own largest rise from one state to a later one, between the reactants and the products, among the states that it calculated. In r²SCAN+rVV10 it's from the adsorbed complex to the products apart.", "eV": {"r²SCAN+rVV10": 3.49, "HSE06-D3(BJ)": 3.35, "rev-vdW-DF2": 3.25, "RPBE": 3.09, "ωB97M-V": 3.49}, "agreement": "The slab's 4 methods with dispersion span 0.24 eV, or 7% of r²SCAN+rVV10's value."}, {"quantity": "adsorption energy", "definition": "The energy of the adsorbed complex less that of the reactants apart. It's negative where the gas binds. That state is a chemically bound adduct, with Ga109–F71 formed. Only places near the reacting sites were searched.", "eV": {"r²SCAN+rVV10": -3.47, "HSE06-D3(BJ)": -3.35, "rev-vdW-DF2": -3.06, "RPBE": -1.19, "ωB97M-V": -3.53}, "agreement": "The slab's 4 methods with dispersion agree on the sign, and span 0.47 eV, or 14% of r²SCAN+rVV10's value. RPBE, without dispersion, has the same sign as r²SCAN+rVV10."}, {"quantity": "reaction energy", "definition": "The energy of the products apart less that of the reactants apart. It's negative where the step releases energy. The surface after was relaxed from this path's end, and may not be in its lowest form.", "eV": {"r²SCAN+rVV10": 0.02, "HSE06-D3(BJ)": -0.05, "rev-vdW-DF2": 0.01, "RPBE": 0.37, "ωB97M-V": -0.04}, "agreement": "The slab's 4 methods with dispersion lie on both sides of zero, and span 0.07 eV."}, {"quantity": "reaction energy before anything leaves", "definition": "The energy of the path's end less that of the reactants apart.", "eV": {"r²SCAN+rVV10": -2.1, "HSE06-D3(BJ)": -2.1, "rev-vdW-DF2": -1.75, "RPBE": -0.24, "ωB97M-V": -2.15}, "agreement": "The slab's 4 methods with dispersion agree on the sign, and span 0.40 eV, or 19% of r²SCAN+rVV10's value. RPBE, without dispersion, has the same sign as r²SCAN+rVV10."}, {"quantity": "desorption energy of what leaves", "definition": "The energy of the products apart less that of the path's end. It includes the surface's relaxation afterwards, and no barrier to it was searched for.", "eV": {"r²SCAN+rVV10": 2.12, "HSE06-D3(BJ)": 2.05, "rev-vdW-DF2": 1.76, "RPBE": 0.6, "ωB97M-V": 2.11}, "agreement": "The slab's 4 methods with dispersion agree on the sign, and span 0.36 eV, or 17% of r²SCAN+rVV10's value. RPBE, without dispersion, has the same sign as r²SCAN+rVV10."}, {"quantity": "reaction energy once the surface has settled", "definition": "The same equation's energy, with the surface after in the lowest form that a separate search found for the ligand on that atom. It was relaxed by DFT, at a cutoff of 570 eV throughout, and no path to it was calculated. This record's doubts don't cover that form. It counts from the lower form of the starting surface, and not from the path's own. Any moves count from a rebuilt surface, 0.21 eV below the prepared one in r²SCAN+rVV10, in which the Al atom has 4 F and 2 O as neighbours. An O and an F have also traded sites about 5 Å from that atom, which gives 0.05 eV of that gain.", "eV": {"r²SCAN+rVV10": -0.01, "rev-vdW-DF2": -0.01, "RPBE": 0.38, "HSE06-D3(BJ)": -0.08, "ωB97M-V": -0.07}, "agreement": "The slab's 4 methods with dispersion agree on the sign, and span 0.07 eV."}], "rate_constants": {"about": "log₁₀ of rates in s⁻¹ over one saddle at one site, by harmonic transition-state theory. Each takes its method's energies, and r²SCAN+rVV10's quantum vibrations of the atoms that the zero-point terms cover, with those under 50 cm⁻¹ raised to that. The spread is that of the methods with dispersion. It isn't the whole error, since tunnelling, other paths, anharmonic motion and the other atoms' entropy are left out. None is given where a barrier is too low for the theory, or from a molecule that the method binds by under 3kT. They haven't been checked against measurements, and aren't rates of growth or etching.", "tables": [{"of": "From the adsorbed complex over saddle 2. The molecule can desorb instead, so this doesn't rank gases by how readily they react.", "rates": [{"celsius": 150, "log10_per_second": {"r²SCAN+rVV10": -29.1, "HSE06-D3(BJ)": -28.4, "rev-vdW-DF2": -27.1, "RPBE": -25.3, "ωB97M-V": -29.0}, "spread_in_decades": 2.0}, {"celsius": 250, "log10_per_second": {"r²SCAN+rVV10": -21.3, "HSE06-D3(BJ)": -20.8, "rev-vdW-DF2": -19.8, "RPBE": -18.3, "ωB97M-V": -21.3}, "spread_in_decades": 1.5}, {"celsius": 350, "log10_per_second": {"r²SCAN+rVV10": -16.0, "HSE06-D3(BJ)": -15.6, "rev-vdW-DF2": -14.7, "RPBE": -13.5, "ωB97M-V": -16.0}, "spread_in_decades": 1.3}]}, {"of": "Backwards from the path's end over saddle 2. The molecule can desorb instead, so this doesn't rank gases by how readily they react.", "rates": [{"celsius": 150, "log10_per_second": {"r²SCAN+rVV10": -11.6, "HSE06-D3(BJ)": -12.4, "rev-vdW-DF2": -10.4, "RPBE": -12.8, "ωB97M-V": -11.3}, "spread_in_decades": 2.0}, {"celsius": 250, "log10_per_second": {"r²SCAN+rVV10": -7.0, "HSE06-D3(BJ)": -7.7, "rev-vdW-DF2": -6.0, "RPBE": -8.0, "ωB97M-V": -6.8}, "spread_in_decades": 1.7}, {"celsius": 350, "log10_per_second": {"r²SCAN+rVV10": -3.9, "HSE06-D3(BJ)": -4.5, "rev-vdW-DF2": -3.1, "RPBE": -4.7, "ωB97M-V": -3.7}, "spread_in_decades": 1.4}]}]}, "states": {"about": "All of these are r²SCAN+rVV10's, unless a key names another method. An atom's number is its place in the cell, and a bonded neighbour is any atom within about 1.3 times the sum of the covalent radii, which at a saddle can be a mere contact. Energies count from the surface before the step, with any arriving gas far away. An imaginary wavenumber is from DFT's curvature along a direction that the optimiser's model gave, so its size is a lower limit. A slab's gap and edges are those of the whole thin slab at its k-points, surface states and underside included, so they aren't the material's own. Where a molecule has no bound empty level, its LUMO is a state of its box. The dipole is the whole cell's, and is positive where its positive end is on top.", "in_order": [{"state": "the surface before the step", "is": "a minimum", "lengths_Å": {"F57–Al1": 2.08}, "bonded_neighbours_Å": {"Al1": "F51 1.69, F59 1.93, F38 1.98, F57 2.08, O92 1.82, O83 1.91", "F57": "Al3 1.75, Al1 2.08"}, "bader_charges_e": {"Al1": 2.63, "F57": -0.89}, "gap_eV": {"r²SCAN+rVV10": 4.65, "HSE06-D3(BJ)": 5.74}, "band_edges_from_the_vacuum_eV": {"r²SCAN+rVV10": {"highest_filled": -7.95, "lowest_empty": -3.31}, "HSE06-D3(BJ)": {"highest_filled": -8.81, "lowest_empty": -3.07}}, "dipole_e_Å": -0.02}, {"state": "the arriving gas", "is": "a molecule of GaC₆H₁₈N₃", "lengths_Å": {"Ga109–N110": 1.81}, "bonded_neighbours_Å": {"Ga109": "N110 1.81, N119 1.81, N128 1.81", "N110": "C112 1.44, C111 1.44, Ga109 1.81"}, "bader_charges_e": {"Ga109": 1.65, "N110": -1.27}, "homo_lumo_gap_eV": {"r²SCAN+rVV10": 4.29, "HSE06-D3(BJ)": 4.8}}, {"state": "the adsorbed complex", "is": "a minimum off the path, the lowest that was found with the gas whole, which may lie at another site", "energy_eV": -3.47, "lengths_Å": {"Ga109–N110": 1.83, "N128–Al35": 1.93, "Ga109–F71": 2.01}, "bonded_neighbours_Å": {"Al35": "O104 1.80, O102 1.84, F41 1.82, F37 1.84, N128 1.93", "F71": "Al34 1.79, Ga109 2.01", "Ga109": "N110 1.83, N119 1.93, N128 1.98, F71 2.01", "N110": "C112 1.45, C111 1.45, Ga109 1.83", "N128": "C129 1.49, C130 1.50, Al35 1.93, Ga109 1.98"}, "bader_charges_e": {"Al35": 2.6, "F71": -0.85, "Ga109": 1.76, "N110": -1.26, "N128": -1.37, "sum over the atoms from the gas": 0.06}, "gap_eV": {"r²SCAN+rVV10": 3.33, "HSE06-D3(BJ)": 4.28}, "dipole_e_Å": 1.18, "other_bonds_since_the_reactants": "Al17–F54, Al21–N119, Al35–N128 and F71–Ga109 formed, and Al35–F54 parted"}, {"state": "the path's start", "is": "a minimum", "energy_eV": -0.89, "lengths_Å": {"N110–Al1": 4.27, "Ga109–F57": 2.52, "Ga109–N110": 1.82, "F57–Al1": 2.17}}, {"state": "saddle 1", "is": "a saddle", "energy_eV": -0.62, "lengths_Å": {"N110–Al1": 3.3, "Ga109–F57": 2.11, "Ga109–N110": 1.87, "F57–Al1": 2.84}, "angles_deg": {"Ga109–N110–Al1": 105, "F57–Al1–N110": 53, "N110–Ga109–F57": 88, "Al1–F57–Ga109": 115}, "imaginary_wavenumber_per_cm": 51, "bonded_neighbours_Å": {"Al1": "F51 1.73, F38 1.90, F59 1.92, O83 1.84, O92 1.85", "F57": "Al3 1.69, Ga109 2.11", "Ga109": "N119 1.84, N128 1.85, N110 1.87, F57 2.11", "N110": "C112 1.46, C111 1.47, Ga109 1.87"}, "bader_charges_e": {"Al1": 2.62, "F57": -0.89, "Ga109": 1.73, "N110": -1.21}, "gap_eV": {"r²SCAN+rVV10": 1.74, "HSE06-D3(BJ)": 2.62}, "dipole_e_Å": 0.09}, {"state": "intermediate 1", "is": "a minimum", "energy_eV": -1.21, "lengths_Å": {"N110–Al1": 2.09, "Ga109–F57": 1.96, "Ga109–N110": 1.99, "F57–Al1": 3.16}, "other_bonds_since_the_reactants": "Al30–F51 formed"}, {"state": "saddle 2", "is": "a saddle", "energy_eV": -0.06, "lengths_Å": {"N110–Al1": 1.99, "Ga109–F57": 1.88, "Ga109–N110": 2.82, "F57–Al1": 3.6}, "angles_deg": {"Ga109–N110–Al1": 133, "F57–Al1–N110": 48, "N110–Ga109–F57": 67, "Al1–F57–Ga109": 103}, "imaginary_wavenumber_per_cm": 92, "bonded_neighbours_Å": {"Al1": "F51 1.78, F59 1.93, F38 2.16, O92 1.86, O83 1.91, N110 1.99", "F57": "Al3 1.86, Ga109 1.88", "Ga109": "N128 1.80, N119 1.80, F57 1.88", "N110": "C111 1.48, C112 1.48, Al1 1.99"}, "bader_charges_e": {"Al1": 2.6, "F57": -0.84, "Ga109": 1.76, "N110": -1.39}, "gap_eV": {"r²SCAN+rVV10": 3.14, "HSE06-D3(BJ)": 4.09}, "dipole_e_Å": 0.92, "other_bonds_since_the_reactants": "Al30–F51 formed"}, {"state": "the path's end", "is": "a minimum", "energy_eV": -2.1, "lengths_Å": {"N110–Al1": 2.1, "Ga109–F57": 1.96, "Ga109–N110": 5.77, "F57–Al1": 5.83}, "bonded_neighbours_Å": {"Al1": "F51 1.72, F38 1.94, F59 1.97, O92 1.85, O83 1.95, N110 2.10", "F57": "Al17 1.82, Ga109 1.96", "Ga109": "N119 1.80, N128 1.80, F57 1.96, F63 2.02", "N110": "C111 1.48, C112 1.48, Al3 1.92, Al1 2.10"}, "bader_charges_e": {"Al1": 2.61, "F57": -0.85, "Ga109": 1.84, "N110": -1.49}, "gap_eV": {"r²SCAN+rVV10": 2.88, "HSE06-D3(BJ)": 3.82}, "dipole_e_Å": 0.92, "other_bonds_since_the_reactants": "Al3–N110, Al17–F57 and F63–Ga109 formed, and Al3–F57 parted"}, {"state": "the surface after the step", "is": "a minimum", "lengths_Å": {"N110–Al1": 2.11}, "bonded_neighbours_Å": {"Al1": "F51 1.72, F38 1.93, F59 1.97, O92 1.85, O83 1.95, N110 2.11", "N110": "C111 1.48, C112 1.48, Al3 1.92, Al1 2.11"}, "bader_charges_e": {"Al1": 2.61, "N110": -1.5}, "gap_eV": {"r²SCAN+rVV10": 4.61, "HSE06-D3(BJ)": 5.59}, "band_edges_from_the_vacuum_eV": {"r²SCAN+rVV10": {"highest_filled": -7.42, "lowest_empty": -2.81}, "HSE06-D3(BJ)": {"highest_filled": -8.15, "lowest_empty": -2.55}}, "dipole_e_Å": 0.36, "other_bonds_since_the_reactants": "Al3–N110 formed"}, {"state": "the leaving gas", "is": "a molecule of GaC₄H₁₂N₂F", "lengths_Å": {"Ga109–F57": 1.76}, "bonded_neighbours_Å": {"F57": "Ga109 1.76", "Ga109": "F57 1.76, N128 1.79, N119 1.79"}, "bader_charges_e": {"F57": -0.75, "Ga109": 1.75}, "homo_lumo_gap_eV": {"r²SCAN+rVV10": 4.14, "HSE06-D3(BJ)": 4.93}}]}, "structures": {"about": "Positions in Å of the reacting groups and the atoms that hold them, with the vacuum along +z. The minima and saddles are r²SCAN+rVV10's. The slab is periodic in its plane, so two bonded atoms may be printed a cell apart.", "the path's start": "Al1 8.34 4.40 13.24; Al3 8.18 7.29 13.63; Al17 9.28 9.75 13.32; F38 10.28 4.71 13.23; F51 8.61 2.91 13.99; F57 8.69 5.99 14.68; F59 6.58 4.74 13.95; F63 13.19 11.27 15.35; O83 7.49 3.70 11.71; O92 8.26 5.95 12.30; Ga109 8.69 6.67 17.11; N110 8.82 4.88 17.46; C111 8.07 4.24 18.51; C112 9.86 4.04 16.93; H113 7.28 4.89 18.88; H114 8.70 3.96 19.36; H115 7.59 3.32 18.14; H116 9.44 3.10 16.54; H117 10.62 3.76 17.69; H118 10.39 4.53 16.10; N119 10.17 7.72 16.97; C120 10.26 9.14 16.73; C121 11.47 7.16 17.30; H122 9.28 9.59 16.55; H123 10.91 9.37 15.86; H124 10.72 9.67 17.58; H125 11.91 7.68 18.17; H126 12.18 7.27 16.47; H127 11.39 6.11 17.55; N128 6.95 7.25 16.96; C129 5.88 6.28 16.86; C130 6.46 8.58 17.00; H131 5.18 6.55 16.04; H132 5.25 6.24 17.76; H133 6.28 5.29 16.67; H134 5.87 8.84 16.07; H135 7.26 9.32 17.10; H136 5.71 8.76 17.78", "saddle 1": "Al1 8.34 4.29 13.20; Al3 8.21 7.39 13.61; Al17 9.27 9.82 13.26; F38 10.22 4.60 13.24; F51 8.51 2.69 13.82; F57 9.21 6.55 14.68; F59 6.68 4.80 14.01; F63 13.15 11.24 15.36; O83 7.46 3.70 11.69; O92 8.28 5.94 12.37; Ga109 9.51 6.19 16.74; N110 9.06 4.40 16.42; C111 8.02 3.87 17.30; C112 10.18 3.47 16.34; H113 7.23 4.60 17.44; H114 8.42 3.62 18.30; H115 7.60 2.96 16.88; H116 9.86 2.52 15.90; H117 10.61 3.24 17.33; H118 10.98 3.89 15.72; N119 11.25 6.80 16.69; C120 11.46 8.22 16.49; C121 12.30 6.21 17.50; H122 10.63 8.65 15.92; H123 12.39 8.40 15.94; H124 11.54 8.79 17.42; H125 12.37 6.66 18.50; H126 13.27 6.35 17.02; H127 12.13 5.14 17.63; N128 8.20 7.31 17.40; C129 6.81 7.29 17.06; C130 8.54 8.47 18.19; H131 6.51 8.21 16.48; H132 6.15 7.28 17.94; H133 6.56 6.43 16.44; H134 8.39 9.41 17.63; H135 9.58 8.43 18.50; H136 7.92 8.53 19.10", "saddle 2": "Al1 8.20 4.31 13.36; Al3 8.36 7.25 13.76; Al17 9.27 9.78 13.27; F38 10.33 4.65 13.27; F51 8.50 2.60 13.78; F57 10.05 7.16 14.55; F59 6.32 4.59 13.72; F63 13.21 11.30 15.35; O83 7.49 3.71 11.69; O92 8.32 5.92 12.45; Ga109 10.33 6.75 16.36; N110 8.38 5.11 15.17; C111 7.22 5.10 16.09; C112 9.39 4.32 15.90; H113 6.45 5.81 15.80; H114 7.56 5.42 17.09; H115 6.78 4.10 16.19; H116 9.04 3.30 16.08; H117 9.58 4.72 16.92; H118 10.33 4.25 15.36; N119 12.07 6.33 16.60; C120 12.76 7.01 17.68; C121 12.73 5.11 16.21; H122 12.22 7.91 17.98; H123 13.75 7.32 17.34; H124 12.87 6.37 18.57; H125 12.70 4.35 17.01; H126 13.79 5.32 16.00; H127 12.29 4.68 15.32; N128 9.31 7.47 17.66; C129 8.13 8.30 17.59; C130 9.49 6.87 18.97; H131 8.17 9.06 18.38; H132 7.20 7.72 17.75; H133 8.07 8.82 16.64; H134 9.61 7.65 19.73; H135 10.38 6.24 19.00; H136 8.63 6.25 19.26", "the path's end": "Al1 8.34 4.43 13.33; Al3 8.17 7.25 13.74; Al17 9.53 9.65 13.71; F38 10.26 4.58 13.07; F51 8.55 2.86 14.01; F57 10.67 9.47 15.12; F59 6.47 4.70 13.89; F63 13.05 11.15 15.24; O83 7.50 3.71 11.73; O92 8.23 5.97 12.33; Ga109 11.58 10.53 16.49; N110 8.70 5.80 14.89; C111 7.94 5.58 16.14; C112 10.10 6.01 15.31; H113 6.88 5.46 15.94; H114 8.07 6.42 16.83; H115 8.29 4.66 16.63; H116 10.57 5.08 15.65; H117 10.13 6.73 16.14; H118 10.71 6.44 14.51; N119 12.11 9.30 17.68; C120 12.56 9.74 18.98; C121 12.49 7.93 17.38; H122 12.26 10.77 19.17; H123 13.66 9.69 19.08; H124 12.13 9.11 19.77; H125 12.00 7.24 18.08; H126 13.57 7.78 17.46; H127 12.21 7.67 16.36; N128 10.70 12.06 16.84; C129 10.93 13.38 16.32; C130 9.77 12.05 17.96; H131 11.31 14.06 17.10; H132 10.00 13.82 15.92; H133 11.67 13.37 15.52; H134 10.15 12.65 18.80; H135 9.62 11.03 18.33; H136 8.79 12.45 17.66"}, "notes_on_the_results": {"doubts": ["The path's start lies 2.58 eV above the adsorbed complex. No path up to it was converged, so a higher saddle may lie there.", "DFT also converged a saddle 0.72 eV lower, on a proposed path that it didn't follow. That may belong to only a part of the step or lead to a poorer product, or the barrier may be that much lower.", "In the adsorbed complex, from which the barrier counts, the gas is bonded to Al21, Al35 and F71 and not to the reacting site. In r²SCAN+rVV10 2.58 eV of that value is its move from there to the path's start."]}, "run_times": ["search for a molecule's low forms with the learned potential OrbMol-v2, 2 runs (20 to 28 atoms): 96 to 105 s each on 8 vCPUs (AMD EPYC, Intel Xeon).", "search for the step's paths with the learned potential PET-MAD and D3(BJ) (136 atoms): 10,563 s on 16 vCPUs (AMD EPYC).", "r²SCAN+rVV10 relaxation, with the learned potential PET-MAD choosing the steps, 14 runs (108 to 136 atoms): 36 to 580 s each on 16 vCPUs (AMD EPYC, AMD EPYC 9755, Intel Xeon, Intel Xeon 6975P-C).", "r²SCAN+rVV10 single point, with a search for lower electronic states, 19 runs (108 to 136 atoms): 53 to 328 s each on 16 vCPUs (AMD EPYC, AMD EPYC 9755, Intel Xeon, Intel Xeon 6975P-C, Intel Xeon Platinum 8259CL).", "r²SCAN+rVV10 relaxation of a molecule in the DFT code, with the learned potential PET-MAD choosing the steps (28 atoms): 31 s on 16 vCPUs (AMD EPYC).", "r²SCAN+rVV10 single point of a molecule in the DFT code, with a search for lower electronic states, 3 runs (20 to 28 atoms): 36 to 55 s each on 16 vCPUs (AMD EPYC, Intel Xeon).", "r²SCAN+rVV10 search for saddles and their ends in the DFT code, with the learned potential PET-MAD choosing the steps (136 atoms): 2,384 s on 16 vCPUs (AMD EPYC).", "r²SCAN+rVV10 relaxation of a molecule in the DFT code, with the learned potential PET-MAD choosing the steps, 2 runs (20 atoms): 36 to 148 s each on 8 vCPUs (AMD EPYC, Intel Xeon).", "r²SCAN+rVV10 single point of a molecule in the DFT code, with a search for lower electronic states, 2 runs (20 atoms): 37 to 102 s each on 8 vCPUs (AMD EPYC, Intel Xeon).", "rev-vdW-DF2 single point of a molecule in the DFT code, with a search for lower electronic states, 3 runs (20 to 28 atoms): 24 to 44 s each on 16 vCPUs (AMD EPYC, Intel Xeon).", "RPBE single point of a molecule in the DFT code, with a search for lower electronic states, 3 runs (20 to 28 atoms): 15 to 16 s each on 16 vCPUs (AMD EPYC).", "HSE06-D3(BJ) single point of a molecule in the DFT code, with a search for lower electronic states, 3 runs (20 to 28 atoms): 10 to 15 s each on one H200.", "ωB97M-V single point of a molecule in the DFT code, with a search for lower electronic states, 3 runs (20 to 28 atoms): 16 to 29 s each on one H200.", "rev-vdW-DF2 single point of a molecule in the DFT code, with a search for lower electronic states (20 atoms): 53 s on 8 vCPUs (AMD EPYC 9755).", "RPBE single point of a molecule in the DFT code, with a search for lower electronic states (20 atoms): 49 s on 8 vCPUs (Intel Xeon).", "HSE06-D3(BJ) single point of a molecule in the DFT code, with a search for lower electronic states (20 atoms): 12 s on one H100.", "ωB97M-V single point of a molecule in the DFT code, with a search for lower electronic states (20 atoms): 16 s on one H100.", "rev-vdW-DF2 single point, with a search for lower electronic states, 3 runs (108 to 116 atoms): 51 to 118 s each on 16 vCPUs (AMD EPYC, AMD EPYC 9755).", "RPBE single point, with a search for lower electronic states, 3 runs (108 to 116 atoms): 22 to 63 s each on 16 vCPUs (AMD EPYC, AMD EPYC 9755).", "HSE06-D3(BJ) single point, with a search for lower electronic states (108 atoms): 13 s on one H200.", "ωB97M-V single point, with a search for lower electronic states (108 atoms): 27 s on one H200.", "rev-vdW-DF2 single points on 5 structures in the DFT code, with a search for lower electronic states (136 atoms): 488 s on 16 vCPUs (Intel Xeon).", "RPBE single points on 5 structures in the DFT code, with a search for lower electronic states (136 atoms): 158 s on 16 vCPUs (AMD EPYC).", "HSE06-D3(BJ) single points on 5 structures in the DFT code, with a search for lower electronic states (136 atoms): 73 s on one H100.", "ωB97M-V single points on 5 structures in the DFT code, with a search for lower electronic states (136 atoms): 176 s on one H100.", "r²SCAN+rVV10 force constants by finite differences in the DFT code, 7 runs (28 to 136 atoms): 322 to 2,117 s each on 16 vCPUs (AMD EPYC, AMD EPYC 9755, Intel Xeon).", "r²SCAN+rVV10 force constants by finite differences in the DFT code (20 atoms): 265 s on 8 vCPUs (AMD EPYC 9755).", "search for bound states with the learned potential PET-MAD and D3(BJ) (136 atoms): 493 s on 16 vCPUs (AMD EPYC).", "search for low forms with the learned potential PET-MAD and D3(BJ), 5 runs (104 to 116 atoms): 747 to 4,035 s each on 16 vCPUs (AMD EPYC).", "search for low forms with the learned potential PET-MAD and D3(BJ) (108 atoms): 3,454 s on 32 vCPUs (AMD EPYC).", "HSE06-D3(BJ) single point, with a search for lower electronic states, 2 runs (108 to 116 atoms): 13 to 15 s each on one H100.", "ωB97M-V single point, with a search for lower electronic states, 2 runs (108 to 116 atoms): 32 to 36 s each on one H100.", "r²SCAN+rVV10 relaxation of a molecule in the DFT code, with the learned potential OrbMol-v2 choosing the steps, 2 runs (20 to 28 atoms): 26 to 39 s each on 16 vCPUs (AMD EPYC)."]}